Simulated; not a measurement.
{"material": "amorphous Y₀.₆Nb₀.₄O₁.₉ on GaAs", "family": "amorphous insulators on silicon, germanium and other cubic channels", "design": {"channel": "GaAs", "host": "Y", "guest": "Nb", "share": 0.4, "nitrogen": 0}, "what": "one periodic stack of amorphous Y₀.₆Nb₀.₄O₁.₉ and GaAs(001), with two interfaces", "formula": "Ga48Nb17Y25As40O92", "method": "A stack is periodic, with two abrupt interfaces on GaAs(001), and has no native oxide, interlayer, hydrogen or fixed charge. Both of the channel's faces end in Ga. The insulator has just enough extra anions to take the electrons of the faces' cut bonds. The insulator was melted and quenched between the faces by the learned potential PET-MAD, with every mass set to 25 u, under restraints that keep the channel whole, its back bonds free of anions, the anions apart and the film unpolarised. Then r²SCAN relaxed it for up to about eight steps at one k-point, with the channel's inner planes held, and lined up the two sides by the potentials at their atoms. The insulator's edges are medians over 6 cells of the glass alone, which PET-MAD quenched and r²SCAN relaxed. They are from PBE0 with 1/ε∞ of exact exchange, in one snapshot of PET-MAD's zero-point and 300 K vibrations. The channel's edges are HSE06's at r²SCAN's lattice, with the valence edge raised as spin–orbit coupling raises r²SCAN's. The code is our DFT code, but for the channel's lattice and spin–orbit shift and the glass's ε∞, which are VASP's.", "check_against_measurements": {"summary": "This method failed its check, against internal photoemission from one group on 12 channels and photoemission from seven groups on silicon. Between channels, a change in the insulator's conduction edge over the channel's valence edge was 0.68 eV off (root mean square), where 0.5 was allowed and predicting no change gives 0.70. A change of insulator was 0.69 eV off for electrons, against 0.64, and 0.87 for holes, against 0.92. Without silica, both were about twice as far off as predicting no change. Against internal photoemission, the conduction edges of insulators other than silica lay 0.5 eV too low on silicon, on average, and 0.5 eV too high on germanium. Barriers for holes were 0.7 eV too high on average, and Al₂O₃'s and HfO₂'s on silicon 0.9 to 2.3 eV too high. Nine of the alloy channels weren't compared, SiGe among them. The channel's gap, which the barrier for electrons subtracts, is unchecked, as are the density, the permittivity and the bonds.", "properties": {}}, "caveats": ["The potential feels no long-range field, and it sets where the ions near the interface end up, and so the interface's dipole. Melting eight pairs again in r²SCAN moved their mean barriers by up to 0.7 eV, and the standard errors leave that out.", "A stack has a gap if r²SCAN gives it over 0.3 eV at its one k-point. The others are averaged in, and the mean is unsound if they are the majority.", "By our own rule, a cell is partly crystallised if its cations' strongest Bragg peak is over half a perfect crystal's. Glassy ones have 0.15 to 0.4 of it, and some lie between.", "The hybrid's gaps of these glasses can miss those of real films by about 2 eV either way. Silica's is 9.9 eV against a measured 8.9 (Afanas'ev and Stesmans, 2000)."], "this_stack": {"electron_barrier_ev": 1.836, "hole_barrier_ev": 2.619, "r2scan_gap_at_one_k_point_ev": 1.79}, "mean_of_all_stacks": {"electron_barrier_ev": 1.422, "hole_barrier_ev": 3.033, "percent_with_a_gap": 100.0}, "partly_crystallised": false, "strongest_bragg_peak_of_the_cations": 0.309, "mean_atom_of_the_channel_faces": {"bonds_to_insulator_anions": 2.0, "bonds_to_insulator_cations": 0.0, "bonds_along_the_face": 0.0, "share_with_under_four_bonds": 0.0}, "largest_force_left_ev_angstrom": 0.342, "quench_ps": 13.8, "structure_from_learned_potential": {"lattice_angstrom": [[11.336, 0.0, 0.0], [0.0, 11.336, 0.0], [0.0, 0.0, 31.89]], "sites_fractional": [["Ga", 0.9812, 0.9661, 0.4431], ["Ga", 0.2713, 0.2806, 0.4445], ["Ga", 0.9907, 0.5456, 0.4524], ["Ga", 0.2322, 0.7343, 0.4515], ["Ga", 0.5187, 0.0242, 0.4508], ["Ga", 0.751, 0.2339, 0.4458], ["Ga", 0.4904, 0.4703, 0.4452], ["Ga", 0.7672, 0.7785, 0.4409], ["As", 0.1149, 0.3891, 0.4073], ["As", 0.3777, 0.1297, 0.4034], ["As", 0.1321, 0.869, 0.4015], ["As", 0.3768, 0.6236, 0.4061], ["As", 0.6347, 0.371, 0.401], ["As", 0.8844, 0.1217, 0.4012], ["As", 0.6178, 0.8831, 0.4021], ["As", 0.8741, 0.6362, 0.3977], ["Ga", 0.0063, 0.2548, 0.358], ["Ga", 0.2533, 0.0033, 0.3574], ["Ga", 0.0051, 0.753, 0.3543], ["Ga", 0.2482, 0.5016, 0.3588], ["Ga", 0.5027, 0.2492, 0.3563], ["Ga", 0.7498, 0.0019, 0.3565], ["Ga", 0.4988, 0.7492, 0.3579], ["Ga", 0.751, 0.5018, 0.3557], ["As", 0.125, 0.125, 0.311], ["As", 0.375, 0.375, 0.311], ["As", 0.125, 0.625, 0.311], ["As", 0.375, 0.875, 0.311], ["As", 0.625, 0.125, 0.311], ["As", 0.875, 0.375, 0.311], ["As", 0.625, 0.625, 0.311], ["As", 0.875, 0.875, 0.311], ["Ga", 0.0, 0.0, 0.2666], ["Ga", 0.25, 0.25, 0.2666], ["Ga", 0.0, 0.5, 0.2666], ["Ga", 0.25, 0.75, 0.2666], ["Ga", 0.5, 0.0, 0.2666], ["Ga", 0.75, 0.25, 0.2666], ["Ga", 0.5, 0.5, 0.2666], ["Ga", 0.75, 0.75, 0.2666], ["As", 0.125, 0.375, 0.2222], ["As", 0.375, 0.125, 0.2222], ["As", 0.125, 0.875, 0.2222], ["As", 0.375, 0.625, 0.2222], ["As", 0.625, 0.375, 0.2222], ["As", 0.875, 0.125, 0.2222], ["As", 0.625, 0.875, 0.2222], ["As", 0.875, 0.625, 0.2222], ["Ga", 0.0, 0.25, 0.1777], ["Ga", 0.25, 0.0, 0.1777], ["Ga", 0.0, 0.75, 0.1777], ["Ga", 0.25, 0.5, 0.1777], ["Ga", 0.5, 0.25, 0.1777], ["Ga", 0.75, 0.0, 0.1777], ["Ga", 0.5, 0.75, 0.1777], ["Ga", 0.75, 0.5, 0.1777], ["As", 0.125, 0.125, 0.1333], ["As", 0.375, 0.375, 0.1333], ["As", 0.125, 0.625, 0.1333], ["As", 0.375, 0.875, 0.1333], ["As", 0.625, 0.125, 0.1333], ["As", 0.875, 0.375, 0.1333], ["As", 0.625, 0.625, 0.1333], ["As", 0.875, 0.875, 0.1333], ["Ga", 0.0023, 0.0015, 0.0875], ["Ga", 0.2444, 0.248, 0.0875], ["Ga", 0.9996, 0.4997, 0.0846], ["Ga", 0.2498, 0.7494, 0.0873], ["Ga", 0.4958, 0.007, 0.0889], ["Ga", 0.7471, 0.2557, 0.0868], ["Ga", 0.4976, 0.5036, 0.0892], ["Ga", 0.756, 0.745, 0.0875], ["As", 0.1258, 0.3699, 0.0411], ["As", 0.3691, 0.1243, 0.0397], ["As", 0.1309, 0.8787, 0.0407], ["As", 0.3769, 0.6248, 0.0427], ["As", 0.6183, 0.388, 0.0413], ["As", 0.8761, 0.1303, 0.0427], ["As", 0.6289, 0.8827, 0.049], ["As", 0.8695, 0.6226, 0.0352], ["Ga", 0.993, 0.2543, 0.9945], ["Ga", 0.2874, 0.9684, 0.9917], ["Ga", 0.9846, 0.775, 0.9969], ["Ga", 0.2638, 0.4859, 0.9971], ["Ga", 0.4697, 0.2795, 0.0002], ["Ga", 0.7595, 0.9917, 0.0027], ["Ga", 0.5125, 0.7566, 0.0052], ["Ga", 0.6953, 0.5386, 0.9886], ["O", 0.4567, 0.0347, 0.9024], ["Nb", 0.0211, 0.6486, 0.7485], ["O", 0.6609, 0.6355, 0.5668], ["O", 0.3435, 0.0179, 0.7029], ["O", 0.3773, 0.3786, 0.4727], ["O", 0.6509, 0.6595, 0.6459], ["Nb", 0.8433, 0.2048, 0.7341], ["Y", 0.9299, 0.8649, 0.5435], ["O", 0.9005, 0.1983, 0.6794], ["O", 0.6344, 0.6888, 0.9717], ["O", 0.9088, 0.3556, 0.7438], ["O", 0.0152, 0.8138, 0.7785], ["O", 0.5276, 0.8233, 0.5909], ["O", 0.8736, 0.5106, 0.4937], ["Y", 0.2038, 0.8158, 0.8047], ["O", 0.8617, 0.3318, 0.9703], ["Nb", 0.1344, 0.1007, 0.5266], ["O", 0.3854, 0.4389, 0.853], ["O", 0.8647, 0.8876, 0.9762], ["O", 0.3217, 0.8805, 0.8614], ["O", 0.5399, 0.2462, 0.5582], ["Nb", 0.4024, 0.3088, 0.8008], ["Y", 0.0117, 0.7018, 0.633], ["O", 0.5357, 0.2291, 0.6531], ["O", 0.2436, 0.9707, 0.9351], ["O", 0.3918, 0.3752, 0.6983], ["O", 0.9558, 0.2453, 0.8164], ["O", 0.0596, 0.7577, 0.8562], ["O", 0.5261, 0.0056, 0.7836], ["O", 0.0212, 0.9946, 0.5862], ["O", 0.1872, 0.0943, 0.6426], ["O", 0.0633, 0.1809, 0.9499], ["O", 0.3639, 0.195, 0.7581], ["O", 0.0822, 0.0824, 0.8712], ["Nb", 0.7927, 0.3383, 0.9169], ["O", 0.6797, 0.0413, 0.8609], ["Nb", 0.1496, 0.4057, 0.599], ["O", 0.1272, 0.2601, 0.7359], ["O", 0.2538, 0.6506, 0.8376], ["O", 0.0504, 0.7884, 0.9449], ["Y", 0.2644, 0.5114, 0.7072], ["O", 0.6586, 0.5313, 0.7316], ["Y", 0.1842, 0.6402, 0.5422], ["O", 0.1849, 0.6915, 0.744], ["Y", 0.2832, 0.2149, 0.6895], ["O", 0.8937, 0.9135, 0.8817], ["O", 0.0513, 0.9864, 0.4962], ["O", 0.0635, 0.5309, 0.7082], ["Y", 0.8704, 0.0714, 0.8397], ["O", 0.145, 0.4663, 0.8817], ["O", 0.8163, 0.951, 0.662], ["O", 0.2487, 0.0195, 0.5595], ["O", 0.2985, 0.4378, 0.7769], ["O", 0.8006, 0.887, 0.8072], ["Y", 0.395, 0.8872, 0.5475], ["O", 0.6034, 0.6969, 0.8041], ["O", 0.3825, 0.3958, 0.9695], ["Nb", 0.2348, 0.4934, 0.8332], ["Nb", 0.7058, 0.6563, 0.7627], ["Nb", 0.6, 0.1074, 0.9083], ["O", 0.712, 0.6974, 0.4868], ["O", 0.3094, 0.8622, 0.6173], ["Nb", 0.6113, 0.2972, 0.6102], ["O", 0.5289, 0.2217, 0.9502], ["O", 0.0896, 0.781, 0.573], ["Y", 0.8808, 0.0903, 0.6197], ["Y", 0.0461, 0.2794, 0.8853], ["O", 0.1731, 0.3693, 0.6609], ["Y", 0.8643, 0.8928, 0.7283], ["Nb", 0.1686, 0.9543, 0.6156], ["Y", 0.9214, 0.3576, 0.5397], ["O", 0.3617, 0.5835, 0.5601], ["O", 0.7092, 0.4009, 0.6524], ["Nb", 0.0665, 0.3281, 0.7835], ["O", 0.507, 0.9919, 0.5075], ["Y", 0.037, 0.9852, 0.928], ["O", 0.7976, 0.2512, 0.5005], ["Nb", 0.7126, 0.5618, 0.5184], ["Y", 0.4935, 0.3824, 0.9092], ["Y", 0.6705, 0.1169, 0.5314], ["Y", 0.6085, 0.8826, 0.8244], ["Y", 0.1518, 0.6533, 0.9118], ["O", 0.2819, 0.3257, 0.5804], ["O", 0.7054, 0.791, 0.7307], ["O", 0.8623, 0.1898, 0.8975], ["O", 0.7771, 0.9756, 0.5677], ["Y", 0.5761, 0.3654, 0.7115], ["O", 0.5609, 0.8243, 0.893], ["O", 0.5435, 0.3523, 0.7829], ["O", 0.3511, 0.846, 0.7579], ["O", 0.8582, 0.7437, 0.5936], ["O", 0.1545, 0.5587, 0.9674], ["O", 0.249, 0.016, 0.8003], ["Nb", 0.7398, 0.5421, 0.6199], ["O", 0.076, 0.4977, 0.7926], ["O", 0.6448, 0.2706, 0.8873], ["O", 0.6671, 0.4579, 0.9374], ["O", 0.1095, 0.638, 0.4747], ["O", 0.4209, 0.8703, 0.9752], ["O", 0.1505, 0.5691, 0.6134], ["O", 0.868, 0.6452, 0.7864], ["O", 0.6866, 0.2145, 0.7306], ["O", 0.1135, 0.8565, 0.6619], ["O", 0.6836, 0.0145, 0.9489], ["O", 0.2121, 0.1903, 0.4879], ["Y", 0.7062, 0.8403, 0.6159], ["O", 0.2903, 0.7795, 0.5027], ["Nb", 0.9049, 0.779, 0.8386], ["O", 0.7729, 0.4529, 0.5667], ["Y", 0.2908, 0.8183, 0.6915], ["O", 0.0207, 0.1947, 0.5469], ["O", 0.8902, 0.5459, 0.6431], ["O", 0.8825, 0.0671, 0.7631], ["O", 0.1804, 0.2951, 0.8272], ["O", 0.5766, 0.4863, 0.4973], ["Y", 0.9765, 0.3863, 0.6752], ["Nb", 0.3768, 0.0133, 0.7612], ["Nb", 0.4021, 0.8453, 0.9118], ["O", 0.0961, 0.4563, 0.5431], ["O", 0.3423, 0.6998, 0.9199], ["O", 0.3607, 0.6501, 0.673], ["O", 0.8737, 0.8693, 0.4705], ["O", 0.4128, 0.2137, 0.8499], ["O", 0.9949, 0.3399, 0.6078], ["O", 0.7486, 0.2083, 0.5929], ["Y", 0.423, 0.4054, 0.5433], ["O", 0.6389, 0.1269, 0.4621], ["O", 0.8995, 0.4198, 0.888], ["Y", 0.7412, 0.8147, 0.9246], ["Y", 0.4657, 0.6477, 0.6135], ["Y", 0.2793, 0.0739, 0.8658], ["O", 0.8041, 0.7005, 0.874], ["O", 0.9427, 0.7243, 0.7047], ["O", 0.5425, 0.4549, 0.6008]]}, "structure_after_r2scan": {"lattice_angstrom": [[11.336, 0.0, 0.0], [0.0, 11.336, 0.0], [0.0, 0.0, 31.89]], "sites_fractional": [["Ga", 0.974, 0.9605, 0.4434], ["Ga", 0.2687, 0.2703, 0.4421], ["Ga", 0.9876, 0.5349, 0.4509], ["Ga", 0.225, 0.7249, 0.4502], ["Ga", 0.514, 0.0175, 0.4495], ["Ga", 0.7481, 0.2235, 0.4467], ["Ga", 0.4861, 0.4652, 0.4432], ["Ga", 0.7643, 0.7711, 0.4396], ["As", 0.112, 0.3818, 0.4068], ["As", 0.3776, 0.1248, 0.4012], ["As", 0.1287, 0.8672, 0.4019], ["As", 0.3739, 0.62, 0.4052], ["As", 0.6353, 0.3669, 0.4014], ["As", 0.8813, 0.1166, 0.401], ["As", 0.6162, 0.8785, 0.4013], ["As", 0.8739, 0.6317, 0.3968], ["Ga", 0.0025, 0.2511, 0.3574], ["Ga", 0.2504, 0.0002, 0.3568], ["Ga", 0.0042, 0.7517, 0.3543], ["Ga", 0.2459, 0.4984, 0.3584], ["Ga", 0.5029, 0.2481, 0.3559], ["Ga", 0.7473, 0.999, 0.3562], ["Ga", 0.4964, 0.7466, 0.3573], ["Ga", 0.749, 0.4992, 0.3555], ["As", 0.125, 0.125, 0.311], ["As", 0.375, 0.375, 0.311], ["As", 0.125, 0.625, 0.311], ["As", 0.375, 0.875, 0.311], ["As", 0.625, 0.125, 0.311], ["As", 0.875, 0.375, 0.311], ["As", 0.625, 0.625, 0.311], ["As", 0.875, 0.875, 0.311], ["Ga", 0.0, 0.0, 0.2666], ["Ga", 0.25, 0.25, 0.2666], ["Ga", 0.0, 0.5, 0.2666], ["Ga", 0.25, 0.75, 0.2666], ["Ga", 0.5, 0.0, 0.2666], ["Ga", 0.75, 0.25, 0.2666], ["Ga", 0.5, 0.5, 0.2666], ["Ga", 0.75, 0.75, 0.2666], ["As", 0.125, 0.375, 0.2222], ["As", 0.375, 0.125, 0.2222], ["As", 0.125, 0.875, 0.2222], ["As", 0.375, 0.625, 0.2222], ["As", 0.625, 0.375, 0.2222], ["As", 0.875, 0.125, 0.2222], ["As", 0.625, 0.875, 0.2222], ["As", 0.875, 0.625, 0.2222], ["Ga", 0.0, 0.25, 0.1777], ["Ga", 0.25, 0.0, 0.1777], ["Ga", 0.0, 0.75, 0.1777], ["Ga", 0.25, 0.5, 0.1777], ["Ga", 0.5, 0.25, 0.1777], ["Ga", 0.75, 0.0, 0.1777], ["Ga", 0.5, 0.75, 0.1777], ["Ga", 0.75, 0.5, 0.1777], ["As", 0.125, 0.125, 0.1333], ["As", 0.375, 0.375, 0.1333], ["As", 0.125, 0.625, 0.1333], ["As", 0.375, 0.875, 0.1333], ["As", 0.625, 0.125, 0.1333], ["As", 0.875, 0.375, 0.1333], ["As", 0.625, 0.625, 0.1333], ["As", 0.875, 0.875, 0.1333], ["Ga", 0.0029, 0.0001, 0.0876], ["Ga", 0.2446, 0.2473, 0.0878], ["Ga", 0.0006, 0.4975, 0.085], ["Ga", 0.2502, 0.7498, 0.0876], ["Ga", 0.4953, 0.0063, 0.0892], ["Ga", 0.7474, 0.2554, 0.0876], ["Ga", 0.4989, 0.5026, 0.0896], ["Ga", 0.7555, 0.7459, 0.0881], ["As", 0.1249, 0.3673, 0.0413], ["As", 0.3647, 0.1186, 0.0407], ["As", 0.1303, 0.8773, 0.04], ["As", 0.378, 0.6257, 0.0442], ["As", 0.6217, 0.3862, 0.0427], ["As", 0.8743, 0.127, 0.0443], ["As", 0.6295, 0.883, 0.0498], ["As", 0.8726, 0.624, 0.0368], ["Ga", 0.9976, 0.2403, 0.9963], ["Ga", 0.285, 0.9615, 0.9907], ["Ga", 0.9844, 0.7738, 0.9963], ["Ga", 0.2603, 0.4915, 0.9996], ["Ga", 0.4658, 0.2777, 0.0054], ["Ga", 0.7591, 0.9904, 0.003], ["Ga", 0.5139, 0.756, 0.0065], ["Ga", 0.7048, 0.5423, 0.9933], ["O", 0.4475, 0.053, 0.898], ["Nb", 0.9963, 0.6523, 0.7449], ["O", 0.6702, 0.626, 0.5642], ["O", 0.3515, 0.9766, 0.6956], ["O", 0.3704, 0.3737, 0.4693], ["O", 0.6336, 0.6391, 0.6429], ["Nb", 0.821, 0.1947, 0.7286], ["Y", 0.9209, 0.8588, 0.544], ["O", 0.9044, 0.1829, 0.6782], ["O", 0.6358, 0.6862, 0.9739], ["O", 0.861, 0.3541, 0.7377], ["O", 0.0019, 0.8019, 0.7779], ["O", 0.518, 0.8022, 0.5889], ["O", 0.8712, 0.4952, 0.4925], ["Y", 0.1987, 0.7847, 0.804], ["O", 0.875, 0.3256, 0.9703], ["Nb", 0.1405, 0.0904, 0.5248], ["O", 0.4093, 0.4466, 0.8674], ["O", 0.8636, 0.8865, 0.9765], ["O", 0.3464, 0.8712, 0.8555], ["O", 0.5276, 0.2366, 0.554], ["Nb", 0.3734, 0.2868, 0.7752], ["Y", 0.9971, 0.6802, 0.6359], ["O", 0.4868, 0.222, 0.6474], ["O", 0.2471, 0.9529, 0.9324], ["O", 0.3794, 0.3535, 0.711], ["O", 0.9136, 0.2436, 0.8121], ["O", 0.0534, 0.7713, 0.8561], ["O", 0.4926, 0.0097, 0.7857], ["O", 0.0088, 0.9884, 0.5864], ["O", 0.1872, 0.0636, 0.6391], ["O", 0.063, 0.1598, 0.9525], ["O", 0.3115, 0.1568, 0.7421], ["O", 0.0935, 0.0849, 0.8707], ["Nb", 0.8017, 0.3378, 0.9184], ["O", 0.663, 0.0509, 0.8613], ["Nb", 0.1436, 0.3917, 0.5961], ["O", 0.0919, 0.3168, 0.7368], ["O", 0.2292, 0.6154, 0.8413], ["O", 0.0397, 0.7809, 0.9427], ["Y", 0.2398, 0.491, 0.7106], ["O", 0.6169, 0.5312, 0.7382], ["Y", 0.1736, 0.6317, 0.5415], ["O", 0.1668, 0.6785, 0.743], ["Y", 0.3012, 0.1914, 0.6723], ["O", 0.8832, 0.9183, 0.8805], ["O", 0.0394, 0.9874, 0.4966], ["O", 0.0462, 0.546, 0.6978], ["Y", 0.8424, 0.0746, 0.8374], ["O", 0.1694, 0.4366, 0.8942], ["O", 0.7884, 0.94, 0.6629], ["O", 0.2439, 0.9967, 0.5579], ["O", 0.2956, 0.4387, 0.7818], ["O", 0.778, 0.8896, 0.8097], ["Y", 0.3912, 0.869, 0.5448], ["O", 0.5746, 0.7054, 0.8114], ["O", 0.3852, 0.4004, 0.9762], ["Nb", 0.2613, 0.4572, 0.8449], ["Nb", 0.6646, 0.6631, 0.7667], ["Nb", 0.5934, 0.1119, 0.9122], ["O", 0.7074, 0.6789, 0.4825], ["O", 0.2965, 0.8238, 0.6135], ["Nb", 0.5866, 0.2814, 0.6077], ["O", 0.5244, 0.2205, 0.9551], ["O", 0.0819, 0.7755, 0.5735], ["Y", 0.8617, 0.0706, 0.6215], ["Y", 0.0497, 0.2698, 0.8891], ["O", 0.1748, 0.3525, 0.6591], ["Y", 0.8229, 0.883, 0.7291], ["Nb", 0.1572, 0.9231, 0.612], ["Y", 0.919, 0.3446, 0.5379], ["O", 0.3497, 0.571, 0.5575], ["O", 0.6844, 0.3813, 0.6494], ["Nb", 0.01, 0.3539, 0.7846], ["O", 0.5037, 0.9789, 0.506], ["Y", 0.0363, 0.975, 0.9241], ["O", 0.7988, 0.2283, 0.502], ["Nb", 0.709, 0.5469, 0.5155], ["Y", 0.5103, 0.3983, 0.9212], ["Y", 0.6599, 0.1014, 0.5307], ["Y", 0.5746, 0.8921, 0.8303], ["Y", 0.1366, 0.6381, 0.9107], ["O", 0.2823, 0.3125, 0.5818], ["O", 0.656, 0.7939, 0.7326], ["O", 0.8634, 0.1883, 0.8976], ["O", 0.7647, 0.9614, 0.5675], ["Y", 0.5718, 0.3649, 0.71], ["O", 0.5568, 0.8308, 0.8992], ["O", 0.5303, 0.3016, 0.7741], ["O", 0.3447, 0.8182, 0.7558], ["O", 0.8554, 0.7399, 0.595], ["O", 0.1542, 0.5736, 0.9712], ["O", 0.2273, 0.984, 0.7941], ["Nb", 0.7225, 0.5215, 0.6163], ["O", 0.0026, 0.5207, 0.7848], ["O", 0.6446, 0.2737, 0.8933], ["O", 0.6861, 0.4623, 0.9421], ["O", 0.1026, 0.6305, 0.4736], ["O", 0.4189, 0.8664, 0.9763], ["O", 0.1388, 0.554, 0.6107], ["O", 0.8282, 0.6666, 0.7825], ["O", 0.6693, 0.1939, 0.7142], ["O", 0.1049, 0.8351, 0.6607], ["O", 0.6782, 0.0129, 0.9505], ["O", 0.2259, 0.169, 0.4852], ["Y", 0.6935, 0.821, 0.6146], ["O", 0.2826, 0.7673, 0.5015], ["Nb", 0.8945, 0.7852, 0.8374], ["O", 0.7611, 0.4301, 0.5639], ["Y", 0.2804, 0.7898, 0.6892], ["O", 0.049, 0.2023, 0.5471], ["O", 0.8698, 0.5252, 0.6405], ["O", 0.8527, 0.0595, 0.7604], ["O", 0.1258, 0.3379, 0.8266], ["O", 0.5681, 0.4764, 0.4963], ["Y", 0.9774, 0.3742, 0.6754], ["Nb", 0.3575, 0.9853, 0.755], ["Nb", 0.3907, 0.8417, 0.9128], ["O", 0.0955, 0.4443, 0.5402], ["O", 0.3269, 0.6992, 0.9182], ["O", 0.3453, 0.6171, 0.6731], ["O", 0.8669, 0.8627, 0.4705], ["O", 0.34, 0.228, 0.829], ["O", 0.9874, 0.334, 0.6071], ["O", 0.72, 0.1841, 0.5966], ["Y", 0.4107, 0.3959, 0.539], ["O", 0.629, 0.1243, 0.4619], ["O", 0.9092, 0.4188, 0.8888], ["Y", 0.7404, 0.8122, 0.9257], ["Y", 0.4448, 0.6336, 0.6129], ["Y", 0.2782, 0.0606, 0.856], ["O", 0.807, 0.6986, 0.8742], ["O", 0.9079, 0.7255, 0.7019], ["O", 0.5312, 0.4441, 0.5964]]}, "definitions": "The barrier for holes is the channel's valence edge less the insulator's, and that for electrons is the insulator's conduction edge less the channel's. By our own rule, the glass's valence edge passes over one filled level for every 20 anions, which in oxides usually puts it 0.2 to 0.7 eV under the highest, and with nitrogen can put it further. Its conduction edge passes over up to as many empty levels that are spread over fewer than ten atoms.", "run_times": ["r²SCAN and HSE06 on the channel's crystal in our DFT code (8 atoms): 46 s on 16 vCPUs (Intel Xeon).", "melt, quench and vibrations of the glass with PET-MAD, 6 runs (99 atoms): 999 to 1,893 s each on 4 vCPUs (AMD EPYC, Intel Xeon).", "r²SCAN relaxation of the glass in our DFT code, 6 runs (99 atoms): 93 to 601 s each on 16 vCPUs (AMD EPYC, Intel Xeon).", "levels of the glass in our DFT code, once with HSE06 and twice with dielectric-dependent PBE0, 6 runs (99 atoms): 321 to 788 s each on 16 vCPUs (AMD EPYC, Intel Xeon).", "melt and quench of the insulator on the channel with PET-MAD, 10 runs (222 atoms): 497 to 1,052 s each on 16 vCPUs (AMD EPYC, Intel Xeon).", "r²SCAN relaxation of the stack in our DFT code, 10 runs (222 atoms): 207 to 585 s each on 16 vCPUs (AMD EPYC, Intel Xeon)."]}